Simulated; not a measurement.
{"formula": "TiTa3", "space_group": "P4/mmm", "property": "plasma frequency and Fermi velocity", "method": {"name": "r²SCAN", "program": "The DFT code and BoltzTraP2 26.3.1", "known_error": "In our tests on 28 metals, its plasma frequencies missed the measured ones by 13% in the median and were mostly too high, most of all in the magnets Fe and FeSn, at 1.7 and 2.6 times the measured."}, "notes": ["BoltzTraP2 interpolated the bands from 144 irreducible k-points. The sums over the Fermi surface are at 300 K, without spin–orbit coupling. The plasma frequency is Drude's, unscreened. All electrons are taken to have one mean free path λ, which isn't calculated. Correlations that make electrons heavier are left out.", "These are the figures of the magnetic order that is given, and can change much with that order.", "The remaining notes are on the crystal's structure and ground state.", "r²SCAN can give a metal moments that are too large, or that the real one lacks, and can choose the wrong order."], "values": {"plasma_frequency_eV": 6.16, "rms_fermi_velocity_1e5_m_per_s": 4.41, "resistivity_times_mean_free_path_1e-16_ohm_m2": 6.14, "lowest_plasma_frequency_eV": 6.02, "highest_plasma_frequency_eV": 6.45, "resistivity_times_mean_free_path_along_best_axis_1e-16_ohm_m2": 5.84, "resistivity_times_mean_free_path_along_worst_axis_1e-16_ohm_m2": 6.31}, "structure": {"cell": {"a": 4.665, "c": 3.279}, "sites": [["Ti", "1a", 0, 0, 0], ["Ta", "1c", 0.5, 0.5, 0], ["Ta", "2e", 0, 0.5, 0.5]], "relaxed_in": "r²SCAN", "starting_structure": "a calculated one from the Alexandria database"}, "ground_state": {"method": "r²SCAN", "program": "dft", "energy_above_hull_meV_per_atom": 63, "magnetic_order": "antiferromagnetic"}, "notes_on_the_results": {"notes": ["The plasma frequency is 6.02 eV in the ab plane and 6.45 along c, with a root mean square of 6.16. On their own k-mesh, these sums have 1.33 states per eV and atom at the Fermi level.", "The resistivity times λ is 6.31 × 10⁻¹⁶ Ω m² in the ab plane and 5.84 along c, with a harmonic mean of 6.14."]}, "run_times": {"this_property": ["r²SCAN single point with band energies, 3 runs (8 atoms, 1,372 k-points, spin-polarised): from 25 s (bands at 60 k-points) to 63 s (bands at 320 k-points) on 16 vCPUs (Intel Xeon), summing to 2.0 min.", "BoltzTraP2, band interpolation and Boltzmann transport, 2 runs (8 atoms, 20 bands): 14 s (60 irreducible k-points) and 15 s (144 irreducible k-points) on 4 vCPUs (AMD EPYC).", "Together these used 33 vCPU-minutes."]}}